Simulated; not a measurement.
{"formula": "LiNi(SO4)F", "space_group": "P-1", "property": "electronic permittivity and Born charges", "method": {"name": "HSE06 perturbation theory, with the ions held, on the structure from r²SCAN+U (U = 2.4 eV on Ni), in its magnetic order", "program": "dft", "known_error": "In our tests of HSE06 on 15 magnetic insulators, beside four in which it gave no value or didn't finish, the electronic permittivity was typically 6% from the measured one, and no crystal's mean error was much over 10%, except in two compounds of Eu, whose values were 20 and 51% too high."}, "notes": ["The indices and the reflectance, at normal incidence, hold well below the gap and above the vibrations, and the polarisability is by Clausius and Mossotti's relation. A single permittivity is a mean over directions, and the single index and the reflectance follow from the mean electronic permittivity. The principal indices are listed lowest first, and the birefringence is their spread.", "Tensors have x along a and y in the plane of a and b, and a Born tensor is that of the atom at its site's listed position, with a row for each direction of the field. An element's sites are numbered in the structure's order.", "The structure's stability wasn't tested in HSE06.", "The remaining notes are on the crystal's structure and ground state.", "In our tests on oxides of divalent Mn or Ni, the gap in r²SCAN with a U was mostly too narrow, by up to 1.8 eV.", "r²SCAN+U can choose the wrong magnetic order, or give one to a crystal that really has none."], "values": {"electronic_permittivity": 2.58, "refractive_index": 1.61, "principal_refractive_indices": [1.584, 1.614, 1.622], "birefringence": 0.038, "reflectance_below_the_gap": 0.054, "electronic_polarisability_Å3_per_formula_unit": 7.12, "electronic_permittivity_tensor": [[2.58, -0.03, 0.03], [-0.03, 2.59, 0.05], [0.03, 0.05, 2.57]], "born_charges_e": [{"site": "Li", "mean": 1.14, "tensor": [[1.28, -0.02, -0.02], [-0.07, 1.08, -0.03], [-0.07, -0.03, 1.05]]}, {"site": "Ni1", "mean": 2.28, "tensor": [[2.52, 0, -0.19], [0.06, 1.95, -0.01], [0.17, 0.22, 2.37]]}, {"site": "Ni2", "mean": 2.27, "tensor": [[1.86, -0.15, -0.05], [-0.01, 2.72, 0.07], [0.1, 0.03, 2.24]]}, {"site": "S", "mean": 3.7, "tensor": [[3.69, -0.02, 0.55], [-0.26, 3.63, 0.17], [-0.15, -0.06, 3.78]]}, {"site": "O1", "mean": -1.5, "tensor": [[-2.18, 0, 0.44], [0.06, -1.06, -0.16], [0.56, -0.14, -1.24]]}, {"site": "O2", "mean": -1.5, "tensor": [[-1.06, 0.25, -0.2], [0.24, -1.81, 0.7], [-0.08, 0.73, -1.63]]}, {"site": "O3", "mean": -1.53, "tensor": [[-1.18, 0.12, -0.03], [0.25, -2.13, -0.69], [0.09, -0.65, -1.28]]}, {"site": "O4", "mean": -1.48, "tensor": [[-1.82, -0.28, -0.86], [-0.27, -1.04, -0.32], [-0.68, -0.27, -1.59]]}, {"site": "F", "mean": -1.1, "tensor": [[-0.91, 0.02, 0.24], [0.01, -1.0, 0.3], [0.21, 0.29, -1.39]]}]}, "structure": {"cell": {"a": 5.122, "b": 5.377, "c": 7.135, "alpha": 106.87, "beta": 107.74, "gamma": 98.75}, "sites": [["Li", "2i", 0.2793, 0.6451, 0.2957], ["Ni", "1a", 0, 0, 0], ["Ni", "1b", 0, 0, 0.5], ["S", "2i", 0.3239, 0.6456, 0.7531], ["O", "2i", 0.0921, 0.6507, 0.8373], ["O", "2i", 0.2849, 0.7875, 0.6006], ["O", "2i", 0.3167, 0.3619, 0.6419], ["O", "2i", 0.3977, 0.2353, 0.0746], ["F", "2i", 0.1238, 0.917, 0.2583]], "relaxed_in": "r²SCAN+U (U = 2.4 eV on Ni)", "starting_structure": "a calculated one from the Open Quantum Materials Database"}, "ground_state": {"method": "r²SCAN+U", "program": "dft", "energy_above_hull_meV_per_atom": 1, "magnetic_order": "antiferromagnetic"}, "run_times": {"this_property": ["HSE06 single point (32 atoms, 12 k-points, spin-polarised): 30 s on 16 vCPUs (AMD EPYC).", "HSE06 DFPT permittivity and Born charges with their ground state (32 atoms, 12 k-points, further k-points of its own for the field's response, spin-polarised): 4.6 min on 32 vCPUs (AMD EPYC).", "Together these used 2.6 vCPU-hours."]}}